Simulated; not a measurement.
{"material": "amorphous Hf₀.₉Ti₀.₁O₂ on 4H-SiC", "family": "amorphous insulators on GaN and silicon carbide", "design": {"channel": "4H-SiC", "host": "Hf", "guest": "Ti", "share": 0.1, "nitrogen": 0}, "what": "one cell of amorphous Hf₀.₉Ti₀.₁O₂", "formula": "Hf30Ti3O66", "method": "Quenched from the melt with the learned potential PET-MAD, which also gave the vibrations, and relaxed with its cell in r²SCAN (our DFT code). The gap with vibrations is from one snapshot, so its difference from the gap at rest is noisy. A gap is at Γ. It passes over one filled level for every 20 anions, and up to as many empty ones that are spread over fewer than ten atoms. The optical permittivity is from r²SCAN in VASP.", "check_against_measurements": {"summary": "Barriers for holes were compared with 18 photoemission values from three groups, mostly of simple oxides on GaN. A change of insulator within one group's values was 0.63 eV off, against 1.03 eV for predicting no change, but among the metal oxides alone it was hardly better than predicting no change. Barriers for electrons failed the same check (1.6 eV off, no better than no change), and oxynitrides, the interface's own dipole and the other properties are unchecked.", "properties": {"barrier for holes": {"bar": "missed, with an error in a change of 0.63 eV, where 0.5 was allowed and predicting no change gives 1.03", "least_change_taken_as_resolved": "0.65 eV"}}, "failed": {"barrier for electrons": "an error in a change of 1.63 eV, against a bar of 0.50 and 1.60 for predicting no change"}}, "known_limit": "Against 12 measured cases on GaN and SiC, ten of this method's conduction edges were within about 0.8 eV, as often high as low. MgO's was about 3 eV too low, and that of an oxide of Al and Ti 1.5 eV too high. So a change in the barrier for electrons between insulators was no better than predicting none.", "caveats": ["By our own rule, a cell is partly crystallised if its cations' strongest Bragg peak is over half a perfect crystal's. Glassy ones have 0.15 to 0.4 of it, and some lie between.", "The hybrid's gaps of these glasses can miss those of real films by about 2 eV either way. Silica's is 9.9 eV against a measured 8.9 (Afanas'ev and Stesmans, 2000), and MgO's barriers on GaN are 2.3 eV for holes and 0.1 for electrons, against a measured 1.2 and 2.8 (Supardan and colleagues, 2019)."], "quench_ps": 13.8, "partly_crystallised": false, "density_g_cm3": 8.895, "optical_permittivity_zz": 4.262, "gap_ev": {"r2scan": 4.199, "hse06": 5.372, "dielectric_dependent_pbe0": 5.99, "dielectric_dependent_pbe0_with_vibrations": 5.907}, "cations": {"Hf": {"anions_around": 6.6, "median_bond_angstrom": 2.121}, "Ti": {"anions_around": 5.0, "median_bond_angstrom": 1.861}}, "largest_force_left_ev_angstrom": 0.021, "structure_from_learned_potential": {"lattice_angstrom": [[10.698, 0.0, 0.0], [0.0, 10.698, 0.0], [0.0, 0.0, 10.698]], "sites_fractional": [["Hf", 0.2864, 0.0229, 0.3623], ["Hf", 0.4645, 0.8508, 0.9337], ["Hf", 0.7373, 0.544, 0.8585], ["Hf", 0.6776, 0.0827, 0.0672], ["Hf", 0.578, 0.8232, 0.2291], ["O", 0.1157, 0.3899, 0.3246], ["O", 0.5585, 0.1324, 0.9199], ["Hf", 0.9527, 0.8663, 0.6804], ["O", 0.4881, 0.6562, 0.3086], ["O", 0.7252, 0.7124, 0.2678], ["O", 0.2368, 0.6796, 0.3842], ["O", 0.6284, 0.0005, 0.6242], ["O", 0.4524, 0.8676, 0.729], ["Hf", 0.8239, 0.8409, 0.9348], ["O", 0.0884, 0.6945, 0.0398], ["O", 0.3816, 0.4748, 0.9496], ["O", 0.021, 0.6684, 0.7057], ["O", 0.9806, 0.8686, 0.2569], ["Ti", 0.2481, 0.4863, 0.3356], ["O", 0.289, 0.883, 0.5133], ["O", 0.7937, 0.1601, 0.9308], ["O", 0.2761, 0.6034, 0.1761], ["Hf", 0.1467, 0.7465, 0.2146], ["O", 0.5789, 0.2278, 0.1567], ["Hf", 0.3925, 0.5745, 0.7744], ["O", 0.7614, 0.402, 0.386], ["Hf", 0.9541, 0.1526, 0.822], ["Hf", 0.6539, 0.5597, 0.3896], ["O", 0.8922, 0.0871, 0.4299], ["O", 0.0208, 0.822, 0.4996], ["O", 0.8001, 0.8702, 0.5519], ["O", 0.0092, 0.3365, 0.8124], ["O", 0.794, 0.7376, 0.7618], ["O", 0.6407, 0.8937, 0.8752], ["O", 0.391, 0.1486, 0.7192], ["Hf", 0.189, 0.3555, 0.8937], ["Hf", 0.4819, 0.3008, 0.8743], ["O", 0.1387, 0.1591, 0.8778], ["O", 0.0819, 0.5443, 0.5106], ["O", 0.2354, 0.1027, 0.5431], ["Hf", 0.643, 0.8145, 0.6777], ["O", 0.9383, 0.3434, 0.5296], ["O", 0.8299, 0.6599, 0.9881], ["O", 0.8063, 0.9447, 0.0886], ["Hf", 0.6773, 0.1102, 0.7701], ["Hf", 0.1557, 0.7117, 0.5589], ["Hf", 0.9686, 0.5394, 0.0786], ["O", 0.3114, 0.9629, 0.9099], ["Hf", 0.0144, 0.4642, 0.6724], ["O", 0.1068, 0.1014, 0.3457], ["O", 0.8214, 0.4741, 0.7085], ["Hf", 0.3068, 0.9819, 0.6943], ["O", 0.8917, 0.4242, 0.2025], ["O", 0.5701, 0.6343, 0.7949], ["O", 0.1677, 0.8438, 0.7143], ["O", 0.4069, 0.182, 0.4088], ["O", 0.6611, 0.1912, 0.4743], ["Hf", 0.7293, 0.3404, 0.5718], ["Hf", 0.7323, 0.3598, 0.1251], ["O", 0.4561, 0.9014, 0.3505], ["O", 0.8066, 0.1796, 0.1776], ["O", 0.153, 0.3106, 0.6166], ["O", 0.0011, 0.852, 0.877], ["O", 0.3724, 0.3868, 0.7361], ["O", 0.6105, 0.2843, 0.7286], ["Hf", 0.0474, 0.1693, 0.5189], ["Ti", 0.7286, 0.0411, 0.4723], ["Hf", 0.3325, 0.2739, 0.579], ["O", 0.3296, 0.1254, 0.1936], ["O", 0.3353, 0.4293, 0.4643], ["O", 0.0008, 0.6249, 0.2607], ["O", 0.612, 0.482, 0.2052], ["O", 0.8344, 0.6161, 0.4541], ["O", 0.6131, 0.4162, 0.959], ["O", 0.8392, 0.4326, 0.9808], ["O", 0.3264, 0.7138, 0.8891], ["O", 0.5952, 0.4688, 0.5406], ["O", 0.3358, 0.6543, 0.6143], ["Hf", 0.1378, 0.7165, 0.8597], ["Hf", 0.4148, 0.7467, 0.4586], ["Hf", 0.9453, 0.4715, 0.3785], ["Ti", 0.4357, 0.2429, 0.251], ["O", 0.7127, 0.9425, 0.3292], ["O", 0.1752, 0.5287, 0.7966], ["O", 0.8264, 0.1966, 0.6818], ["O", 0.837, 0.9819, 0.7877], ["O", 0.3695, 0.3952, 0.2243], ["O", 0.3269, 0.2441, 0.9775], ["Hf", 0.9467, 0.0537, 0.2305], ["Hf", 0.8588, 0.7906, 0.3809], ["O", 0.0268, 0.0513, 0.6648], ["Hf", 0.4441, 0.5464, 0.1167], ["O", 0.1067, 0.4266, 0.0347], ["Hf", 0.2314, 0.0834, 0.0296], ["O", 0.0563, 0.078, 0.088], ["O", 0.5153, 0.7179, 0.0671], ["O", 0.5891, 0.7238, 0.5228], ["O", 0.5357, 0.9518, 0.0948], ["O", 0.2356, 0.908, 0.2107]]}, "structure_after_r2scan": {"lattice_angstrom": [[10.807, -0.064, -0.198], [-0.064, 10.641, -0.112], [-0.198, -0.112, 10.645]], "sites_fractional": [["Hf", 0.2867, 0.0239, 0.3651], ["Hf", 0.4698, 0.8534, 0.9346], ["Hf", 0.7367, 0.5436, 0.8539], ["Hf", 0.6804, 0.0805, 0.0653], ["Hf", 0.5721, 0.824, 0.2338], ["O", 0.1087, 0.3911, 0.3183], ["O", 0.561, 0.1293, 0.9159], ["Hf", 0.9546, 0.8667, 0.6805], ["O", 0.4837, 0.6514, 0.3099], ["O", 0.7174, 0.7127, 0.2699], ["O", 0.2331, 0.6768, 0.3855], ["O", 0.6304, 0.9985, 0.6199], ["O", 0.4571, 0.8731, 0.7317], ["Hf", 0.8316, 0.8416, 0.9353], ["O", 0.0863, 0.6917, 0.0393], ["O", 0.3782, 0.4739, 0.9511], ["O", 0.0231, 0.6691, 0.7079], ["O", 0.9811, 0.8698, 0.2563], ["Ti", 0.2448, 0.4823, 0.3306], ["O", 0.2899, 0.8821, 0.5154], ["O", 0.7944, 0.1612, 0.93], ["O", 0.2704, 0.5989, 0.177], ["Hf", 0.1424, 0.7451, 0.2175], ["O", 0.5789, 0.225, 0.1559], ["Hf", 0.3935, 0.5774, 0.7774], ["O", 0.7603, 0.4015, 0.3863], ["Hf", 0.9532, 0.1548, 0.8241], ["Hf", 0.6541, 0.5588, 0.3887], ["O", 0.8947, 0.0844, 0.425], ["O", 0.0217, 0.8207, 0.5001], ["O", 0.8026, 0.8683, 0.5506], ["O", 0.0114, 0.3369, 0.8111], ["O", 0.7951, 0.7351, 0.7621], ["O", 0.6482, 0.893, 0.8828], ["O", 0.3896, 0.1537, 0.7255], ["Hf", 0.1901, 0.3593, 0.9015], ["Hf", 0.4783, 0.2942, 0.8693], ["O", 0.1393, 0.1612, 0.8779], ["O", 0.0783, 0.5439, 0.5124], ["O", 0.236, 0.1011, 0.5462], ["Hf", 0.6457, 0.8159, 0.6797], ["O", 0.9383, 0.3402, 0.5281], ["O", 0.8292, 0.6606, 0.9889], ["O", 0.8149, 0.9496, 0.0894], ["Hf", 0.6787, 0.1126, 0.768], ["Hf", 0.156, 0.7114, 0.5604], ["Hf", 0.9652, 0.5374, 0.0772], ["O", 0.3152, 0.9642, 0.9122], ["Hf", 0.0154, 0.4634, 0.6727], ["O", 0.1093, 0.1037, 0.3461], ["O", 0.8235, 0.474, 0.7061], ["Hf", 0.3088, 0.9819, 0.6967], ["O", 0.8813, 0.4311, 0.1997], ["O", 0.5695, 0.6394, 0.7985], ["O", 0.1698, 0.8458, 0.7165], ["O", 0.4061, 0.1844, 0.4122], ["O", 0.6628, 0.1872, 0.466], ["Hf", 0.729, 0.3391, 0.5696], ["Hf", 0.7267, 0.3605, 0.1167], ["O", 0.4525, 0.8991, 0.3546], ["O", 0.8081, 0.1837, 0.1758], ["O", 0.155, 0.3121, 0.6166], ["O", 0.0063, 0.8552, 0.8786], ["O", 0.3814, 0.3921, 0.7306], ["O", 0.6095, 0.2807, 0.7217], ["Hf", 0.0494, 0.1671, 0.5191], ["Ti", 0.7335, 0.0402, 0.4721], ["Hf", 0.3314, 0.2764, 0.5789], ["O", 0.3317, 0.1226, 0.195], ["O", 0.3285, 0.4301, 0.4652], ["O", 0.996, 0.6281, 0.262], ["O", 0.6087, 0.48, 0.2012], ["O", 0.8354, 0.6175, 0.4515], ["O", 0.614, 0.4137, 0.9499], ["O", 0.8387, 0.4312, 0.9734], ["O", 0.3276, 0.7178, 0.8896], ["O", 0.5966, 0.4665, 0.5368], ["O", 0.3359, 0.6564, 0.6171], ["Hf", 0.1408, 0.7186, 0.8624], ["Hf", 0.4122, 0.7438, 0.4601], ["Hf", 0.9419, 0.4708, 0.3788], ["Ti", 0.441, 0.2411, 0.253], ["O", 0.7102, 0.9431, 0.3271], ["O", 0.1768, 0.5281, 0.7994], ["O", 0.825, 0.1948, 0.68], ["O", 0.8383, 0.9798, 0.7871], ["O", 0.3705, 0.3913, 0.2267], ["O", 0.3297, 0.2441, 0.9796], ["Hf", 0.9489, 0.0558, 0.2247], ["Hf", 0.8611, 0.7908, 0.377], ["O", 0.0252, 0.053, 0.6658], ["Hf", 0.438, 0.5475, 0.1226], ["O", 0.1035, 0.4234, 0.0398], ["Hf", 0.2315, 0.0848, 0.028], ["O", 0.0581, 0.0806, 0.0861], ["O", 0.5072, 0.7187, 0.0708], ["O", 0.5869, 0.7224, 0.5253], ["O", 0.5395, 0.9529, 0.098], ["O", 0.2317, 0.9063, 0.2144]]}, "run_times": ["r²SCAN and HSE06 on the channel's crystal in our DFT code (8 atoms): 8 s on 16 vCPUs (Intel Xeon).", "melt, quench and vibrations of the glass with PET-MAD, 6 runs (99 atoms): 1,401 to 1,451 s each on 4 vCPUs (AMD EPYC).", "r²SCAN relaxation of the glass in our DFT code, 6 runs (99 atoms): 182 to 562 s each on 16 vCPUs (AMD EPYC).", "levels of the glass in our DFT code, once with HSE06 and twice with dielectric-dependent PBE0, 6 runs (99 atoms): 435 to 839 s each on 16 vCPUs (AMD EPYC, Intel Xeon).", "melt and quench of the insulator on the channel with PET-MAD, 10 runs (273 atoms): 812 to 2,491 s each on 16 vCPUs (AMD EPYC, Intel Xeon).", "r²SCAN relaxation of the stack in our DFT code, 10 runs (369 atoms): 227 to 455 s each on 16 vCPUs (AMD EPYC, Intel Xeon)."]}